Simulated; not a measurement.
{"formula": "Ba(IO3)2·H2O", "space_group": "C2/c", "property": "the elastic constants, and the bulk, shear and Young's moduli", "method": {"name": "small strains, starting from the crystal as relaxed in RPBE", "program": "our DFT code", "run_in": "RPBE", "as_run": ["Our DFT code strained the relaxed crystal, in RPBE."], "by_quantity": ["elastic constant C₁₁, elastic constant C₁₂, elastic constant C₁₃, elastic constant C₃₃, elastic constant C₄₄, elastic constant C₆₆: RPBE; from a calculation that gave no moduli"], "in_general": "The cell is strained slightly along each independent direction, its atoms are relaxed, and the elastic constants are read from the stresses, in the ground state's own method and magnetic order. The moduli are Hill's means for a dense polycrystal at 0 K. They say how a perfect crystal gives at first, and nothing of when it yields or breaks. Our DFT code, VASP or ABINIT gives the forces and stresses, and our own scripts fit the constants to them. Outside our DFT code they also relax the atoms, and they correct VASP's stress for its cutoff."}, "notes": ["Our DFT code strained the relaxed crystal, in RPBE."], "structure": {"cell": {"a": 15.061, "b": 8.542, "c": 9.42, "beta": 133.41}, "sites": [["Ba", "4e", 0, 0.1713, 0.25], ["H", "8f", 0.0283, 0.2224, 0.8576], ["I", "8f", 0.1809, 0.4906, 0.6934], ["O", "4e", 0, 0.8463, 0.25], ["O", "8f", 0.0809, 0.3346, 0.0874], ["O", "8f", 0.1667, 0.0776, 0.6397], ["O", "8f", 0.1659, 0.4277, 0.4915]], "relaxed_in": "RPBE", "starting_structure": "a measured one from the Crystallography Open Database"}, "values": {"bulk_modulus_in_GPa": null, "shear_modulus_in_GPa": null, "Young's_modulus_in_GPa": null}, "notes_on_the_results": {"notes": ["Elastic constants in GPa (atoms relaxed under strains of about 1%, x along a and y in the plane of a and b): C₁₁ = 6.4, C₁₂ = 3.7, C₁₃ = 7.7, C₂₂ = 28.0, C₂₃ = 16.9, C₃₃ = 50.5, C₄₄ = 14.3, C₅₅ = 6.1, C₆₆ = −2.9, C₁₅ = −3.6, C₂₅ = −1.5, C₃₅ = 1.6, C₄₆ = 0.5.", "The crystal is mechanically unstable, and has no moduli: the strain ε₆ lowers its energy."], "on_the_method": {"caveats": ["The crystal is mechanically unstable, and has no moduli: the strain ε₆ lowers its energy."]}}, "run_times": {"this_calculation": ["Our DFT code, RPBE relaxation in a fixed cell for the elastic constants, 9 runs (24 atoms, 45 k-points): from 7 s (3 steps) to 42 s (8 steps) on 16 vCPUs, summing to 2.6 min."]}}